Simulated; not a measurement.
{"material": "amorphous SiO₂/largely crystalline HfO₂ with an oxide layer of 50% Ca and 50% Mg", "family": "dipole layers between amorphous silica and largely crystalline hafnia", "design": {"dopant": "Mg", "codopant": "Ca", "share": 50}, "added_cations_1e14_per_cm2": {"Ca": 3.63, "Mg": 3.63}, "method": "Learned potentials made this structure. NEP89 quenched the two films, and PET-MAD relaxed them, and then, with every mass set to 25 u, melted the middle of the stack at 5000 K, held it at 3200 K for 4.5 ps, cooled it to 1400 K in 9 ps and then to 100 K, and relaxed it. r²SCAN at 500 eV (PAW, Γ point, dipole correction) then relaxed it for up to 12 steps, towards 0.12 eV/Å. Atoms tagged 0 stayed where the potentials put them, and those tagged 2 moved as one body. The undoped stacks' and crystalline oxides' values were calculated beforehand in the DFT code, with the same PAW files. A threshold shift is the vacuum step of a blank, which is the same stack with a layer of HfO₂, less this stack's.", "check_against_measurements": "This method missed its check: for six elements, differences between mean shifts were 0.32 V off, where 0.25 was allowed and predicting no change gives 0.44. That supports a large change's direction, and not its size. The other quantities are unchecked. No measured shift was compared for Ca.", "limits": "There is no silicon channel, gate metal or fixed charge, and the layer was put at the interface by hand. The potentials have no explicit long-range electrostatics. PET-MAD's energies favour large dipoles more than r²SCAN's do, so it probably exaggerates differences between layers. The slab's free faces can set its gap. The melt's height is fixed by an assumed volume for each oxide, which the added thickness mostly repeats.", "note": "This is one small glass. Its step scatters from glass to glass by 0.6 to 1.2 V, depending on the layer, so only the mean of many is a prediction. A state's shares are as the DFT code divides it among the atoms, and another division would give other shares.", "zero_of_the_shifts": "The blank only adds HfO₂ to HfO₂, which should shift nothing, yet its vacuum step lies 0.26 ± 0.05 V from that of the stack with no layer, for an unknown cause. So the zero of these shifts is unsure by about that much, and those from the blank were mostly more negative than the measured ones.", "threshold_shift_of_all_cells_V": {"mean": -0.598, "standard_error": 0.076, "cells": 128, "mean_from_the_stack_with_no_layer": -0.333}, "r2SCAN": {"vacuum_step_hafnia_less_silica_eV": -2.241, "slab_gap_eV": 2.332, "highest_filled_state_shares": {"Si": 0.04, "O": 0.95, "Hf": 0.0, "Mg": 0.0, "Ca": 0.02}, "lowest_empty_state_shares": {"Si": 0.0, "O": 0.4, "Hf": 0.6, "Mg": 0.0, "Ca": 0.0}, "threshold_shift_V": 1.62, "largest_force_left_eV_per_angstrom": 0.101, "dopants": {"Ca": {"effective_coordination_number": 5.31, "oxygen_bond_angstrom": 2.387, "share_of_its_oxygens_on_Si": 0.92, "share_of_its_oxygens_on_Hf": 0.29}, "Mg": {"effective_coordination_number": 3.75, "oxygen_bond_angstrom": 1.992, "share_of_its_oxygens_on_Si": 0.71, "share_of_its_oxygens_on_Hf": 0.29}}, "Si_O_Si_bridges": 38, "oxygens_on_one_Si": 21, "O_O_bonds": 0}, "structure_from_the_learned_potentials": {"cell_angstrom": [10.5, 10.5, 29.0], "elements": "Si O O Si Si O O O O Si O O O Si O Si O Si O O O O Si O Si Si Si Si O O Si O O O Si Si Si Si O O O O Si O O O Si O O O O O O O O Si O O O O O O O O O Si O Si O Si O Si O O O Hf O O Hf O Hf Hf Hf O O Hf Hf O Hf O O O Hf O Hf O O O O O Hf Hf O O Hf O Hf O O O O O O Hf Hf O O Hf O O O O O Hf O Hf O O O Hf O Hf O O O Hf Hf O O Hf O O O O O O O Mg Ca O O Ca O O Mg Mg Ca Ca Mg O", "tags": "0111101011101010110111000111001100110100100001010011111111011110001000012122112121212112222112111121222122111121111221221211222222122112121121211111111111111111", "positions_angstrom": [[6.169, 8.598, 8.854], [0.4, 10.479, 12.061], [9.893, 3.109, 10.162], [9.455, 10.069, 11.397], [7.638, 9.475, 16.454], [3.147, 6.063, 7.095], [2.756, 5.008, 11.086], [7.966, 6.501, 6.351], [5.238, 7.997, 10.037], [7.713, 0.31, 13.926], [7.041, 4.372, 10.472], [3.481, 0.656, 8.514], [3.493, 7.568, 14.422], [1.668, 5.991, 7.785], [7.433, 7.724, 11.298], [1.436, 3.488, 6.485], [1.449, 1.086, 13.971], [2.122, 1.821, 15.297], [7.749, 8.847, 9.045], [6.956, 4.312, 13.205], [5.084, 1.009, 10.533], [3.214, 7.52, 11.583], [9.06, 3.06, 6.831], [9.16, 4.525, 7.476], [2.323, 1.757, 8.702], [6.188, 4.494, 11.772], [3.658, 8.254, 12.956], [2.179, 6.475, 10.881], [2.502, 4.258, 5.472], [5.231, 5.897, 5.694], [8.618, 7.676, 10.043], [5.609, 6.061, 12.019], [0.892, 1.212, 9.224], [1.892, 6.64, 9.264], [5.846, 7.559, 11.435], [7.86, 5.373, 16.574], [6.396, 6.218, 6.838], [1.362, 10.126, 13.329], [6.425, 4.864, 7.776], [9.197, 1.808, 7.865], [9.246, 9.406, 16.511], [5.918, 7.503, 7.694], [6.14, 3.351, 7.199], [2.119, 2.193, 7.15], [5.834, 2.175, 8.268], [3.01, 2.987, 9.531], [3.899, 4.96, 6.122], [2.915, 9.72, 12.952], [10.445, 3.09, 5.891], [4.702, 3.563, 6.45], [0.76, 9.029, 14.317], [9.417, 7.055, 13.597], [0.958, 6.704, 11.902], [10.228, 4.636, 13.063], [5.275, 8.464, 12.702], [3.305, 3.495, 11.046], [4.832, 3.571, 11.656], [9.078, 0.667, 10.29], [7.493, 2.953, 6.316], [1.112, 3.062, 15.43], [9.184, 6.148, 11.004], [9.741, 8.654, 10.701], [2.548, 2.52, 12.045], [9.209, 6.753, 8.682], [0.376, 6.528, 6.864], [5.028, 0.92, 8.933], [6.441, 1.307, 13.877], [9.854, 1.72, 9.347], [5.696, 10.062, 8.433], [9.309, 6.097, 7.234], [1.32, 4.409, 7.845], [10.038, 6.113, 12.397], [7.36, 10.1, 21.71], [9.147, 3.712, 19.947], [2.106, 2.365, 23.476], [5.61, 3.736, 22.0], [0.363, 2.84, 18.238], [0.328, 10.062, 18.743], [3.862, 6.32, 23.103], [2.249, 8.782, 19.849], [2.11, 3.735, 22.002], [5.526, 10.0, 18.334], [9.109, 8.986, 22.003], [2.202, 3.654, 19.951], [5.612, 5.174, 23.526], [7.306, 2.45, 19.316], [0.38, 7.883, 19.22], [7.358, 7.574, 21.519], [0.362, 6.321, 23.103], [0.357, 7.573, 21.518], [9.11, 7.616, 23.476], [5.716, 8.722, 19.88], [2.253, 10.111, 18.016], [5.611, 10.425, 23.526], [2.7, 7.137, 16.206], [5.548, 3.654, 19.854], [8.751, 1.163, 18.96], [8.982, 8.357, 19.837], [2.107, 7.615, 23.478], [3.736, 6.054, 17.459], [2.109, 8.985, 22.004], [7.361, 6.321, 23.102], [3.854, 7.573, 21.52], [5.761, 1.085, 19.544], [0.36, 1.072, 23.1], [0.36, 10.099, 21.712], [0.145, 1.4, 19.592], [7.55, 5.57, 18.196], [1.299, 8.261, 17.175], [3.849, 8.658, 17.786], [0.356, 2.323, 21.516], [6.295, 5.308, 16.051], [8.736, 4.166, 15.873], [0.452, 4.576, 19.282], [7.26, 7.332, 19.351], [9.11, 10.424, 23.526], [3.853, 2.323, 21.517], [5.416, 4.779, 17.942], [0.361, 4.85, 21.713], [2.11, 10.424, 23.527], [5.436, 6.264, 19.413], [5.607, 2.366, 23.472], [1.004, 6.276, 15.55], [3.624, 7.217, 19.388], [2.112, 5.173, 23.528], [3.86, 1.072, 23.101], [9.107, 2.366, 23.472], [3.86, 4.849, 21.713], [5.607, 7.616, 23.474], [9.11, 3.737, 22.0], [6.617, 3.018, 17.509], [7.36, 1.072, 23.099], [3.859, 10.099, 21.713], [8.815, 1.35, 14.57], [4.018, 3.361, 17.697], [5.609, 8.987, 22.002], [3.815, 2.299, 19.37], [7.355, 2.325, 21.516], [1.871, 6.287, 19.508], [10.142, 7.825, 15.42], [9.111, 5.175, 23.526], [10.129, 6.189, 18.452], [7.361, 4.852, 21.71], [1.652, 0.739, 16.47], [4.036, 0.742, 17.773], [8.472, 6.759, 15.971], [3.701, 1.935, 15.086], [5.025, 2.014, 16.502], [7.074, 6.559, 13.973], [6.751, 0.29, 16.896], [2.213, 1.03, 19.515], [0.403, 2.576, 12.304], [8.32, 10.167, 12.554], [7.367, 9.398, 14.821], [0.069, 4.585, 15.03], [7.591, 2.999, 14.461], [9.905, 1.497, 16.526], [4.502, 1.277, 12.605], [8.769, 4.63, 9.828], [6.943, 8.452, 17.582]]}, "structure_after_r2SCAN": {"cell_angstrom": [10.5, 10.5, 29.0], "elements": "Si O O Si Si O O O O Si O O O Si O Si O Si O O O O Si O Si Si Si Si O O Si O O O Si Si Si Si O O O O Si O O O Si O O O O O O O O Si O O O O O O O O O Si O Si O Si O Si O O O Hf O O Hf O Hf Hf Hf O O Hf Hf O Hf O O O Hf O Hf O O O O O Hf Hf O O Hf O Hf O O O O O O Hf Hf O O Hf O O O O O Hf O Hf O O O Hf O Hf O O O Hf Hf O O Hf O O O O O O O Mg Ca O O Ca O O Mg Mg Ca Ca Mg O", "tags": "0111101011101010110111000111001100110100100001010011111111011110001000012122112121212112222112111121222122111121111221221211222222122112121121211111111111111111", "positions_angstrom": [[6.169, 8.598, 8.854], [0.382, 10.467, 11.953], [9.878, 3.1, 10.167], [9.433, 10.047, 11.314], [7.635, 9.442, 16.283], [3.147, 6.063, 7.095], [2.732, 5.007, 11.097], [7.966, 6.501, 6.351], [5.216, 7.997, 10.011], [7.679, 0.301, 13.8], [7.013, 4.344, 10.44], [3.481, 0.656, 8.514], [3.495, 7.592, 14.312], [1.668, 5.991, 7.785], [7.419, 7.668, 11.268], [1.436, 3.488, 6.485], [1.374, 1.062, 13.866], [2.106, 1.807, 15.14], [7.749, 8.847, 9.045], [6.923, 4.315, 13.152], [5.077, 1.011, 10.525], [3.195, 7.539, 11.522], [9.06, 3.06, 6.831], [9.16, 4.525, 7.476], [2.323, 1.757, 8.702], [6.145, 4.479, 11.727], [3.661, 8.29, 12.862], [2.163, 6.469, 10.865], [2.502, 4.258, 5.472], [5.231, 5.897, 5.694], [8.607, 7.652, 10.019], [5.559, 6.046, 11.964], [0.892, 1.212, 9.224], [1.892, 6.64, 9.264], [5.831, 7.536, 11.389], [7.877, 5.352, 16.434], [6.396, 6.218, 6.838], [1.348, 10.112, 13.205], [6.425, 4.864, 7.776], [9.197, 1.808, 7.865], [9.24, 9.392, 16.34], [5.918, 7.503, 7.694], [6.14, 3.351, 7.199], [2.119, 2.193, 7.15], [5.834, 2.175, 8.268], [2.999, 3.004, 9.508], [3.899, 4.96, 6.122], [2.919, 9.753, 12.855], [10.445, 3.09, 5.891], [4.702, 3.563, 6.45], [0.785, 8.984, 14.178], [9.389, 7.05, 13.498], [0.946, 6.696, 11.885], [10.19, 4.612, 12.994], [5.28, 8.472, 12.641], [3.27, 3.495, 11.028], [4.791, 3.562, 11.647], [9.05, 0.648, 10.225], [7.493, 2.953, 6.316], [1.124, 3.058, 15.296], [9.166, 6.112, 10.957], [9.74, 8.622, 10.664], [2.51, 2.503, 12.005], [9.209, 6.753, 8.682], [0.376, 6.528, 6.864], [5.028, 0.92, 8.933], [6.407, 1.302, 13.83], [9.854, 1.72, 9.347], [5.696, 10.062, 8.433], [9.309, 6.097, 7.234], [1.32, 4.409, 7.845], [10.023, 6.084, 12.331], [7.344, 10.049, 21.475], [9.133, 3.678, 19.717], [2.09, 2.313, 23.241], [5.594, 3.685, 21.766], [0.363, 2.79, 18.021], [0.315, 10.028, 18.531], [3.846, 6.268, 22.868], [2.234, 8.736, 19.632], [2.094, 3.683, 21.768], [5.511, 9.963, 18.12], [9.093, 8.935, 21.768], [2.19, 3.602, 19.721], [5.596, 5.123, 23.292], [7.298, 2.409, 19.068], [0.361, 7.844, 18.99], [7.342, 7.523, 21.284], [0.346, 6.27, 22.868], [0.341, 7.522, 21.284], [9.093, 7.564, 23.241], [5.684, 8.678, 19.659], [2.247, 10.065, 17.816], [5.595, 10.373, 23.291], [2.682, 7.103, 16.038], [5.537, 3.612, 19.624], [8.755, 1.148, 18.714], [8.964, 8.309, 19.608], [2.091, 7.563, 23.243], [3.714, 5.995, 17.26], [2.093, 8.934, 21.77], [7.345, 6.27, 22.868], [3.838, 7.522, 21.285], [5.757, 1.042, 19.324], [0.344, 1.02, 22.866], [0.344, 10.048, 21.478], [0.151, 1.353, 19.378], [7.544, 5.515, 18.051], [1.278, 8.229, 16.999], [3.836, 8.609, 17.566], [0.34, 2.271, 21.282], [6.311, 5.309, 15.896], [8.747, 4.143, 15.758], [0.442, 4.529, 19.039], [7.232, 7.29, 19.141], [9.094, 10.373, 23.292], [3.837, 2.271, 21.282], [5.39, 4.745, 17.722], [0.345, 4.799, 21.479], [2.094, 10.372, 23.292], [5.416, 6.226, 19.197], [5.591, 2.315, 23.237], [0.998, 6.245, 15.4], [3.61, 7.174, 19.166], [2.096, 5.122, 23.293], [3.844, 1.021, 22.866], [9.091, 2.315, 23.237], [3.844, 4.798, 21.478], [5.591, 7.564, 23.24], [9.094, 3.685, 21.766], [6.6, 2.972, 17.268], [7.344, 1.021, 22.864], [3.843, 10.047, 21.478], [8.807, 1.334, 14.41], [4.01, 3.314, 17.471], [5.593, 8.935, 21.767], [3.804, 2.255, 19.134], [7.339, 2.274, 21.281], [1.857, 6.242, 19.282], [10.143, 7.794, 15.276], [9.095, 5.123, 23.292], [10.125, 6.149, 18.205], [7.345, 4.8, 21.476], [1.653, 0.724, 16.312], [4.027, 0.698, 17.567], [8.474, 6.742, 15.849], [3.68, 1.885, 14.893], [5.032, 1.956, 16.269], [7.066, 6.561, 13.868], [6.756, 0.261, 16.725], [2.21, 0.979, 19.314], [0.359, 2.56, 12.256], [8.272, 10.152, 12.438], [7.34, 9.373, 14.666], [0.066, 4.565, 14.928], [7.596, 2.991, 14.357], [9.906, 1.417, 16.349], [4.48, 1.294, 12.553], [8.736, 4.603, 9.79], [6.929, 8.408, 17.384]]}, "run_times": ["melt and quench of 2 cells with the learned potential PET-MAD, 64 runs (160 atoms): 2,110 to 10,808 s each on 4 vCPUs (AMD EPYC, Intel Xeon).", "r²SCAN relaxation, 128 runs (160 atoms): 82 to 822 s each on 16 vCPUs (AMD EPYC, Intel Xeon).", "HSE06 single point, 4 runs (160 atoms): 378 to 899 s each on 16 vCPUs (AMD EPYC, Intel Xeon)."]}